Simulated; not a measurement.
{"fragment": "CH2CH", "formula": "C2H3", "face": "C54-TiSi₂(111)", "about": "Part of a network of reactions for the thermal atomic layer deposition of TiSi2 on itself. The slab was cut from the crystal at rev-vdW-DF2's lattice (a = 4.805, b = 8.267, c = 8.541 Å), and is 6.9 Å thick, with its lowest 42% of atoms held and Si outermost. In rev-vdW-DF2 it had the lowest surface energy of 26 endings of 9 low-index faces that aren't polar, each in its smallest cell, at chemical potentials midway between those of the film's equilibria with its two neighbouring solids. In rev-vdW-DF2's tests of this slab with Cl, CO and an adatom, a finer k-mesh than the energies' moved an energy of adsorption by up to 0.01 eV (1.1%), a wider cell (where the site was the same) by 0.006 eV (0.5%), and more held layers by 0.04 eV (3.5%), where the percentages are of those energies' mean size. The film is taken to be this form of the crystal, though it may grow in another, or be amorphous.", "method": "Plane-wave PAW DFT. rev-vdW-DF2 made the structures and vibrations, from starts that learned potentials proposed, and r²SCAN+rVV10, optB88-vdW and RPBE are single points on those structures. optB88-vdW is close kin to rev-vdW-DF2, so their agreement shows little, and RPBE has no dispersion, so it binds large fragments too weakly. A star marks what is adsorbed. Each fragment is alone in its cell on a clean face, where a film that grows is crowded and rough. Energies are electronic, with no zero-point energy unless they say so. The slab is Ti24Si48, with its lowest 30 atoms held, in a cell of 1.36 nm² by 22.5 Å, with a dipole correction. Its k-mesh is 2×2 shifted for structures and 3×3 for energies, which are extrapolated from a Gaussian smearing of 0.2 eV. Each energy had a search for lower electronic states. rev-vdW-DF2's also tested for a magnet, and the other methods have spin only where it found one. Free molecules and solids were relaxed in rev-vdW-DF2 too, in cells and meshes of their own, and each method has one cutoff for them and the slab. Atoms count as bonded within 1.22 times the sum of their covalent radii plus 0.1 Å, and hollows of different stacking aren't told apart. Wavenumbers are with the slab held still, so by the reduced mass the stretch of a bond to one of its atoms is too low, by up to about half where that atom is much the lighter.", "search": "The learned potential PET-MAD relaxed 40 starts, which were made by docking it at random sites. It then tried 16 changes to the lowest. Another learned potential relaxed 96 more starts. DFT relaxed 5 of the proposed structures.", "known_errors": ["Against 9 binding energies of H, O and small molecules on Ru, Rh and Ir, derived from measurements, the mean absolute error was 0.33 eV (29% of the mean size) in rev-vdW-DF2, 0.49 (43%) in r²SCAN+rVV10, 0.33 (29%) in optB88-vdW and 0.29 (25%) in RPBE. In rev-vdW-DF2, all of them were too strong. RPBE's error is mostly that of NH₃ and two alkanes, which it binds too weakly or not at all. In rev-vdW-DF2, 7 differences between them of over 0.2 eV (0.61 on average) were 25% off, and 100% had the right sign. So rev-vdW-DF2 missed our pass mark (0.2 eV and 25%, with differences under 50% off and 85% right in sign). Trends between faces are barely tested. No measured case had a halogen, a precursor or a large ligand, or was on Mo or a compound.", "A random 75 early fragments were searched again, about three times as hard and from another seed. In rev-vdW-DF2 that found a state over 0.1 eV lower (3% of a mean formation energy) in 6 of them, by at most 0.8 eV. The larger ones among them had had about 50 to 65 starts on PET-MAD, where later ones have 112."], "formation_energy_eV": {"reaction": "2 CH4(g) → CH2CH* + 2.5 H2(g)", "rev-vdW-DF2": 1.76, "r²SCAN+rVV10": 1.95, "optB88-vdW": 1.77, "RPBE": 2.5, "range": "0.74 eV, 37% of their mean size (0.19 eV without RPBE)", "signs": "agree"}, "in_rev-vdW-DF2": {"bonded": "C to 1 Si and 1 Ti (×2)", "bonds_to_the_slab_Å": {"C1–Si(s)": [1.81], "C1–Ti(s)": [2.24], "C3–Si(s)": [2.13], "C3–Ti(s)": [2.44]}, "own_bonds_Å": {"C1–H2": 1.09, "C1–C3": 1.47, "C3–H4": 1.1, "C3–H5": 1.11}, "bader_charge_e": -1.4, "bader_charges_e": {"C1": -1.05, "H2": 0.05, "C3": -0.47, "H4": 0.03, "H5": 0.04}, "work_function_eV": {"clean": 4.68, "with_it": 4.5}, "d_band_centre_of_the_bonded_atoms_when_clean_eV": 1.13, "largest_move_of_a_slab_atom_Å": 0.42, "wavenumbers_cm-1": "193 262 291 436 589 627 694 956 987 1104 1169 1380 2875 3007 3056", "poses_and_their_eV_above_it_on_the_structures_mesh": [["C to 1 Si and 1 Ti (×2)", 0.0], ["C to 1 Si and 1 Ti; C to 1 Ti", 0.34], ["C to 1 Si and 1 Ti (×2)", 0.34]], "structure_Å": "C1 0.00 0.00 1.11; H2 -0.49 0.74 1.74; C3 1.46 -0.16 1.20; H4 1.98 0.60 1.79; H5 1.77 -1.17 1.54; Ti(s) 0.63 0.77 -0.90; Si(s) -0.95 -1.22 0.16; Si(s) 2.53 -0.73 -0.55"}, "run_times": ["a search for a fragment's poses with the learned potential PET-MAD (77 atoms): 231 s on 16 vCPUs (AMD EPYC).", "relaxations with a learned potential, and not DFT (77 atoms): 13 s on one shared H100.", "rev-vdW-DF2 relaxation of a slab, 6 runs (72 to 77 atoms): 25 to 149 s each on 16 vCPUs (AMD EPYC).", "rev-vdW-DF2 single point on a slab, with a search for lower electronic states, 3 runs (72 to 77 atoms): 15 to 225 s each on 16 vCPUs (AMD EPYC).", "r²SCAN+rVV10 single point on a slab, with a search for lower electronic states, 2 runs (72 to 77 atoms): 68 to 115 s each on 16 vCPUs (AMD EPYC).", "optB88-vdW single point on a slab, with a search for lower electronic states, 2 runs (72 to 77 atoms): 23 to 31 s each on 16 vCPUs (AMD EPYC).", "RPBE single point on a slab, with a search for lower electronic states, 2 runs (72 to 77 atoms): 26 to 31 s each on 16 vCPUs (AMD EPYC).", "rev-vdW-DF2 force constants of an adsorbate by finite differences in the DFT code (77 atoms): 417 s on 16 vCPUs (AMD EPYC)."]}